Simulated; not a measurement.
{"formula": "Sr2Ir3ZnGa4", "space_group": "P-4m2", "property": "Mössbauer parameters", "of": {"nucleus": "193Ir"}, "method": {"name": "r²SCAN", "program": "dft", "known_error": "These runs use's own PAW data, which differ from the ground state's."}, "notes": ["Spin–orbit coupling is left out, which can move the gradients at and beside Ir. In our tests it moved some heavy elements' by next to nothing, and Bi's in Bi₂Se₃ by over half."], "caution": "Some of these results are doubtful; see the notes after them.", "values": {"sites": {"Ir1": {"isomer_shift_mm_per_s": 0.45, "quadrupole_splitting_mm_per_s": -0.21}, "Ir2": {"isomer_shift_mm_per_s": 1.09, "quadrupole_splitting_mm_per_s": -1.93, "Vzz_1e21_V_per_m2": -12.5, "asymmetry": 0.06, "Vzz_axis": "along c (towards a neighbouring Ga)"}}, "mean_isomer_shift_mm_per_s": 0.87}, "structure": {"cell": {"a": 4.275, "c": 10.518}, "sites": [["Sr", "2g", 0, 0.5, 0.2524], ["Ir", "1a", 0, 0, 0], ["Ir", "2g", 0, 0.5, 0.6282], ["Zn", "1b", 0.5, 0.5, 0], ["Ga", "1c", 0.5, 0.5, 0.5], ["Ga", "1d", 0, 0, 0.5], ["Ga", "2g", 0, 0.5, 0.8687]], "relaxed_in": "r²SCAN", "starting_structure": "a calculated one from the Alexandria database"}, "ground_state": {"method": "r²SCAN", "program": "dft", "energy_above_hull_meV_per_atom": 67, "magnetic_order": "none"}, "notes_on_the_results": {"notes": ["The parameters are for atoms at rest. Velocities are for the γ ray of 73 keV. The splitting has the sign of eQVzz, for the ground level's tabulated quadrupole moment Q of +751 mb (Stone, IAEA, INDC(NDS)-0833, 2021). A site's number counts its element's sites in the structure's order.", "At Ir1, a coarser mesh of k-points changes the quadrupole splitting by 0.06 mm/s.", "So its gradient, in 10²¹ V/m², isn't given as a value: Vzz = −1.38 along c and η = 0.", "By Löwdin's projections in the DFT code, Ir1's d orbitals hold 8.19 electrons, and dxy + dx²−y² − (dxz + dyz)/2 − dz² is −0.16, with z along the axis of Vzz; Ir2's d orbitals hold 8.21 electrons, and dxy + dx²−y² − (dxz + dyz)/2 − dz² is +0.06, with z along the axis of Vzz. These counts move charge from anions to cations, so they compare only between sites with like neighbours, and to about 0.03 electron. A positive imbalance makes Vzz more positive, but uneven p orbitals, which aren't counted, often outweigh it.", "The isomer shift is against Ir metal, from the density at the nucleus by a straight line that is fitted to the measured shifts of 7 sites. So few sites make the known error itself unsure, and five of them are complex ions, which we calculated in salts of our own choice."]}, "run_times": {"this_property": ["r²SCAN single point with electric field gradients (10 atoms, 2,000 k-points): 88 s on 4 vCPUs (Intel Xeon).", "r²SCAN single point with electric field gradients on a coarser k-mesh as a check (10 atoms, 968 k-points): 99 s on 4 vCPUs (Intel Xeon).", "r²SCAN single point (10 atoms, 432 k-points): 39 s on 4 vCPUs (AMD EPYC).", "Together these used 15 vCPU-minutes."]}}